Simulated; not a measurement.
{"formula": "ScFeNiGe2", "space_group": "I-4m2", "property": "altermagnetism and spin splitting", "method": {"name": "r²SCAN", "program": "dft", "known_error": "Its classing of a given order agreed with a second analysis for all 137 antiferromagnets in our tests, so it is as sure as the calculated order and structure."}, "notes": ["In the calculated order, spins are opposed in all of the Fe–Fe pairs at 3.87 Å and in none at 5.47 Å. The real crystal's pattern can be another.", "The remaining notes are on the crystal's structure and ground state.", "r²SCAN puts the magnetic metals Cr, Fe and Co too low in energy beside many of their compounds, so one that has been made can seem unstable, most of all where that element is among its competing phases.", "r²SCAN can give a metal moments that are too large, or that the real one lacks, and can choose the wrong order."], "caution": "The crystal's structure or ground state is in some doubt; see the notes after the results.", "structure": {"cell": {"a": 3.87, "c": 10.201}, "sites": [["Sc", "2a", 0, 0, 0], ["Fe", "2c", 0, 0.5, 0.25], ["Ni", "2d", 0, 0.5, 0.75], ["Ge", "4e", 0, 0, 0.3816]], "relaxed_in": "r²SCAN", "starting_structure": "a calculated one from the Alexandria database"}, "values": {"is_altermagnet": false, "largest_spin_moment_within_a_sphere_μB": 2.56}, "ground_state": {"method": "r²SCAN", "program": "dft", "energy_above_hull_meV_per_atom": 93, "magnetic_order": "antiferromagnetic"}, "notes_on_the_results": {"notes": ["It isn't an altermagnet, since a translation takes one spin's atoms to the other's, which makes the two spins' bands the same at every k-point. None of the orders that were searched is one.", "The remaining notes are on the crystal's structure and ground state.", "In its magnetic order, a distortion strains the crystal by up to 0.3%, which is averaged out in the structure that is given."]}}